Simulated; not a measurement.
{"formula": "MgMn4O8", "space_group": "R-3m", "property": "relaxed structure and formation energy", "method": {"name": "r²SCAN+U (U = 1.7 eV on Mn)", "program": "dft", "known_error": "On oxides and halides with a U in our tests, it missed measured formation enthalpies by 0.03 eV per atom and volumes by 1% on average. Its competing phases and elements may have used any of our builds. Put on one zero, their energies agreed within 0.13 meV per atom in nine of ten, but about one magnetic run in fifty ended in another state."}, "notes": ["A learned potential took the relaxation's first steps, and DFT finished it. No distortion of lower symmetry was looked for, except any that an order of spins or orbitals brings, so the crystal may be unstable against one.", "The hull is built from a list of measured and predicted phases of these elements, in the same method. Most of those were relaxed by a learned potential and then loosely by DFT, which in a few left the potential's cell as it was.", "The energies of the metals with a U, and of O₂, F₂ and Cl₂, each have a shift that is fitted to measured formation enthalpies.", "A label such as Mn1 counts that element's sites, in the structure's order.", "The formation energy is relative to hcp Mg, Mn's fitted energy and O₂'s fitted energy.", "Its gap is called direct or indirect in the zone of the magnetic cell, which is twice as large as the crystal's primitive cell and folds its bands.", "In our tests on oxides, the gap in r²SCAN with a U missed measured ones by 0.5 eV on average, and was about as often too wide as too narrow.", "r²SCAN+U can choose the wrong magnetic order, or give one to a crystal that really has none."], "caution": "Some of these results are doubtful; see the notes after them.", "values": {"formation_energy_eV_per_atom": -2.045, "energy_above_hull_meV_per_atom": 78, "band_gap_eV": 0.39, "gap_is_direct": false, "least_direct_gap_eV": 0.4, "density_g_per_cm3": 4.24, "volume_Å3_per_atom": 11.21, "magnetic_order": "antiferromagnetic", "kind_of_order_is_decided_in_this_method": false, "net_moment_μB_per_formula_unit": 0.0, "dimensions_of_bonding": 3, "is_polar": false, "nearest_neighbours_Å": {"Mn–O": 1.91, "Mg–O": 2.09}, "neighbours": {"Mg": "6 O at 2.09 Å [MgO₆ octahedron, angles 78 to 102°]", "Mn1": "6 O at 2.12 Å [MnO₆ octahedron, angles 81 to 99°]", "Mn2": "6 O (4 at 1.91 and 2 at 1.95 Å) [MnO₆ octahedron, angles 81 to 99°]", "O1": "3 Mn at 1.95 Å", "O2": "3 Mn (2 at 1.91 and 1 at 2.12 Å) and 1 Mg at 2.09 Å"}, "shortest_distances_of_other_pairs_Å": {"Mn–Mn": 2.93, "Mg–Mn": 2.98}, "lowest_mixture_of_other_formulas": [{"formula": "Mn5O8", "space_group": "C2/m", "share_of_atoms": 0.5, "formation_energy_eV_per_atom": -1.976, "structure_is_from": "the Materials Project"}, {"formula": "Mg2Mn3O8", "space_group": "R-3m", "share_of_atoms": 0.5, "formation_energy_eV_per_atom": -2.27, "structure_is_by_analogy": true}], "energy_above_that_mixture_meV_per_atom": 78}, "structure": {"cell": {"a": 5.853, "c": 14.742}, "sites": [["Mg", "3a", 0, 0, 0], ["Mn", "3b", 0, 0, 0.5], ["Mn", "9d", 0.5, 0, 0.5], ["O", "6c", 0, 0, 0.2323], ["O", "18h", 0.1499, 0.8501, 0.097]], "relaxed_in": "r²SCAN+U (U = 1.7 eV on Mn)", "before_relaxation": {"source": "a calculated one from the Alexandria database", "space_group": "R-3m", "cell": {"a": 5.99, "c": 14.903}, "sites": [["Mg", "3a", 0, 0, 0], ["Mn", "3b", 0, 0, 0.5], ["Mn", "9d", 0.5, 0, 0.5], ["O", "6c", 0, 0, 0.2325], ["O", "18h", 0.1499, 0.8501, 0.0972]]}}, "notes_on_the_results": {"notes": ["Through its 6 O, Mg shares edges with 6 Mn, and corners with 6 Mn. Through its 6 O, Mn1 shares edges with 6 Mn, and corners with 6 Mg. Through its 6 O, Mn2 shares edges with 2 Mg and 6 Mn.", "Another structure of this formula, one from the Materials Project in space group R-3m too but with its atoms arranged differently, lies 26 meV per atom below the crystal. That structure has a formation energy of −2.072 eV per atom and 11.4 Å³ per atom, and is listed with 13 atoms in its primitive cell. On its own mesh of k-points, that structure's gap is 1.1 eV in r²SCAN+U (a full calculation may find another magnetic order, and a gap that differs by about 1 eV).", "The magnetic order is undecided, since the lowest states are too close to rank with confidence.", "The gap depends on the order: in r²SCAN+U and on the same k-points, another state, with a net moment of 4.0 μB per formula unit, has a gap that is 0.16 eV narrower.", "Occupations of the d shells' natural orbitals, out of 1 for each spin, with U = 1.7 eV on Mn: Mn1, majority 1.00 × 2, 0.99, 0.98 × 2 and minority 0.11 × 2, 0.03 × 3; Mn2, majority 1.00, 0.99 × 2, 0.52, 0.51 and minority 0.32 × 2, 0.15, 0.11, 0.10.", "The electrons with a U may settle in several states, and this is the lowest that a search found in this cell."]}, "run_times": {"relaxation_and_ground_state": ["The learned potential PET-OMat, first guess at the structure, which DFT may not use (13 atoms): 9 s on 4 vCPUs (AMD EPYC).", "r²SCAN+U single point, 20 runs (spin-polarised): from 9 s (13 atoms, 5×5×5 k-mesh, light settings) to 24 s (13 atoms, 4×4×4 k-mesh) on 4 vCPUs (AMD EPYC), summing to 4.6 min.", "r²SCAN+U single point, 6 runs (spin-polarised): from 6 s (13 atoms, 400 k-points) to 13 s (26 atoms, 64 k-points, light settings) on 16 vCPUs (AMD EPYC), summing to 63 s.", "r²SCAN+U search for the lowest filling of the orbitals, 2 runs (16 k-points, spin-polarised, light settings): 13 s (13 atoms) and 14 s (26 atoms) on 4 vCPUs (AMD EPYC).", "r²SCAN+U relaxation, 3 runs (spin-polarised, 6 steps): from 13 s (13 atoms, 5×5×5 k-mesh) to 15 s (26 atoms, 64 k-points) on 16 vCPUs (AMD EPYC), summing to 43 s.", "r²SCAN+U single point with band energies, 2 runs (26 atoms, 200 k-points, spin-polarised): 16 s (bands at 28 k-points) and 22 s (bands at 69 k-points) on 16 vCPUs (AMD EPYC).", "Together these used 59 vCPU-minutes."]}}